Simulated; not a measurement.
{"material": "amorphous SiO₂/largely crystalline HfO₂ with an oxide layer of 50% Li and 50% Mg", "family": "dipole layers between amorphous silica and largely crystalline hafnia", "design": {"dopant": "Li", "codopant": "Mg", "share": 50}, "added_cations_1e14_per_cm2": {"Li": 3.63, "Mg": 3.63}, "method": "Learned potentials made this structure. NEP89 quenched the two films, and PET-MAD relaxed them, and then, with every mass set to 25 u, melted the middle of the stack at 5000 K, held it at 3200 K for 4.5 ps, cooled it to 1400 K in 9 ps and then to 100 K, and relaxed it. r²SCAN at 500 eV (PAW, Γ point, dipole correction) then relaxed it for up to 12 steps, towards 0.12 eV/Å. Atoms tagged 0 stayed where the potentials put them, and those tagged 2 moved as one body. The undoped stacks' and crystalline oxides' values were calculated beforehand in the DFT code, with the same PAW files. A threshold shift is the vacuum step of a blank, which is the same stack with a layer of HfO₂, less this stack's.", "check_against_measurements": "This method missed its check: for six elements, differences between mean shifts were 0.32 V off, where 0.25 was allowed and predicting no change gives 0.44. That supports a large change's direction, and not its size. The other quantities are unchecked. No measured shift was compared for Li.", "limits": "There is no silicon channel, gate metal or fixed charge, and the layer was put at the interface by hand. The potentials have no explicit long-range electrostatics. PET-MAD's energies favour large dipoles more than r²SCAN's do, so it probably exaggerates differences between layers. The slab's free faces can set its gap. The melt's height is fixed by an assumed volume for each oxide, which the added thickness mostly repeats.", "note": "This is one small glass. Its step scatters from glass to glass by 0.6 to 1.2 V, depending on the layer, so only the mean of many is a prediction. A state's shares are as the DFT code divides it among the atoms, and another division would give other shares.", "zero_of_the_shifts": "The blank only adds HfO₂ to HfO₂, which should shift nothing, yet its vacuum step lies 0.26 ± 0.05 V from that of the stack with no layer, for an unknown cause. So the zero of these shifts is unsure by about that much, and those from the blank were mostly more negative than the measured ones.", "threshold_shift_of_all_cells_V": {"mean": -0.678, "standard_error": 0.085, "cells": 128, "mean_from_the_stack_with_no_layer": -0.414}, "r2SCAN": {"vacuum_step_hafnia_less_silica_eV": -0.621, "slab_gap_eV": 4.293, "highest_filled_state_shares": {"O": 0.94, "Si": 0.0, "Hf": 0.03, "Mg": 0.01, "Li": 0.01}, "lowest_empty_state_shares": {"O": 0.56, "Si": 0.12, "Hf": 0.29, "Mg": 0.01, "Li": 0.02}, "threshold_shift_V": -0.146, "largest_force_left_eV_per_angstrom": 0.119, "dopants": {"Li": {"effective_coordination_number": 3.16, "oxygen_bond_angstrom": 1.988, "share_of_its_oxygens_on_Si": 0.47, "share_of_its_oxygens_on_Hf": 0.67}, "Mg": {"effective_coordination_number": 4.61, "oxygen_bond_angstrom": 2.002, "share_of_its_oxygens_on_Si": 0.56, "share_of_its_oxygens_on_Hf": 0.75}}, "Si_O_Si_bridges": 43, "oxygens_on_one_Si": 10, "O_O_bonds": 0}, "structure_from_the_learned_potentials": {"cell_angstrom": [10.5, 10.5, 28.0], "elements": "O Si Si O O Si Si O O Si O O O O O O Si Si O O O O O Si O O O O O Si O O Si Si Si O O O O O Si O Si O O Si O Si O O O O O O Si Si Si O Si O Si O O O O O Si Si Si O O O O O Hf O O O O O Hf O Hf O Hf O O O O Hf O O O O O Hf O Hf Hf O Hf O O Hf Hf O O O O Hf O O Hf O O Hf Hf O Hf Hf O Hf Hf O O O Hf O O O O Hf O Hf O O Hf Hf O O O O O O O O Mg Li Mg Mg O O O Li Li O Li Mg", "tags": "10001001011011011111001100001111101001110010110010011001110010110010011122221221212122121122222112222121121211221221121211111121211221122211111111111111111111", "positions_angstrom": [[2.132, 1.974, 10.71], [0.858, 0.258, 6.764], [0.683, 7.931, 6.416], [0.767, 7.976, 8.046], [6.268, 3.736, 13.995], [5.648, 7.048, 6.67], [1.409, 3.101, 6.829], [7.248, 6.181, 14.141], [6.904, 7.275, 5.618], [5.026, 0.52, 9.937], [0.132, 1.28, 12.112], [8.52, 2.298, 8.291], [0.348, 3.834, 11.676], [6.586, 9.09, 14.595], [2.857, 6.079, 8.135], [4.157, 10.401, 11.185], [0.757, 5.392, 11.532], [5.675, 10.223, 15.257], [7.69, 7.663, 11.541], [2.047, 8.898, 10.296], [10.346, 3.455, 6.57], [1.143, 9.414, 5.882], [2.141, 2.768, 13.159], [9.534, 0.384, 11.197], [4.306, 6.373, 6.014], [8.108, 4.556, 7.07], [7.948, 8.412, 7.703], [8.141, 2.042, 5.818], [9.114, 10.026, 12.521], [7.504, 2.417, 9.597], [7.289, 5.058, 11.845], [1.376, 5.522, 10.045], [3.583, 6.441, 12.16], [8.178, 8.204, 6.082], [6.388, 5.216, 13.22], [1.36, 10.481, 8.286], [1.685, 6.778, 5.888], [3.909, 1.291, 8.982], [5.94, 9.721, 9.524], [3.488, 8.058, 12.42], [8.206, 0.493, 6.372], [6.148, 6.028, 7.818], [5.508, 2.788, 15.099], [6.993, 0.261, 7.466], [9.831, 6.146, 11.737], [2.912, 9.398, 11.61], [1.627, 2.932, 8.416], [8.802, 3.104, 6.895], [10.134, 9.848, 10.045], [5.395, 8.51, 7.4], [6.852, 3.969, 9.321], [8.534, 1.559, 10.634], [3.852, 6.27, 10.575], [9.749, 0.4, 6.886], [2.838, 5.842, 6.542], [2.86, 2.48, 9.377], [8.231, 6.25, 11.126], [4.809, 5.743, 12.973], [6.639, 9.308, 8.135], [1.596, 1.596, 6.196], [1.203, 2.496, 11.91], [2.412, 4.269, 6.256], [2.052, 5.84, 12.495], [6.128, 1.694, 10.108], [9.667, 7.594, 5.892], [8.064, 9.692, 5.377], [2.93, 5.41, 9.574], [0.899, 9.18, 9.137], [7.376, 5.182, 8.387], [8.295, 5.993, 9.487], [6.269, 1.302, 15.049], [3.584, 3.918, 9.613], [4.623, 6.609, 20.812], [4.293, 8.359, 22.623], [3.144, 10.109, 22.197], [7.101, 4.859, 22.576], [0.229, 4.566, 15.096], [9.546, 8.362, 22.62], [7.144, 10.113, 20.617], [0.62, 1.451, 19.004], [0.48, 1.36, 21.09], [0.328, 10.05, 17.216], [5.737, 4.859, 21.098], [8.502, 4.781, 18.653], [3.147, 3.109, 22.194], [1.849, 4.865, 22.573], [6.022, 4.819, 18.894], [7.15, 6.603, 20.615], [4.14, 10.14, 14.817], [7.108, 10.076, 18.524], [4.62, 3.109, 20.804], [4.619, 10.112, 20.812], [9.871, 6.613, 20.807], [1.848, 1.36, 22.563], [9.545, 4.865, 22.623], [1.847, 10.148, 18.561], [3.316, 4.882, 18.944], [8.4, 6.61, 22.2], [5.735, 1.362, 21.102], [9.543, 1.355, 22.618], [8.398, 3.11, 22.205], [3.144, 8.669, 18.41], [1.895, 3.113, 20.61], [2.138, 3.136, 18.517], [4.572, 5.041, 17.407], [7.15, 3.11, 20.619], [6.094, 6.65, 16.982], [9.871, 3.114, 20.815], [0.711, 8.278, 19.016], [9.963, 1.382, 17.104], [9.864, 10.11, 20.802], [7.104, 8.359, 22.569], [10.013, 4.819, 17.132], [1.895, 10.107, 20.61], [1.899, 6.609, 20.61], [7.297, 3.098, 18.359], [7.474, 6.597, 18.44], [4.289, 1.364, 22.623], [0.143, 10.381, 14.086], [3.147, 6.608, 22.198], [3.014, 1.311, 18.186], [1.778, 3.304, 15.166], [2.086, 6.754, 18.477], [8.746, 6.393, 16.73], [0.732, 4.841, 18.857], [9.07, 8.127, 14.801], [0.486, 4.864, 21.096], [1.324, 1.308, 15.019], [1.852, 8.362, 22.567], [5.802, 3.36, 16.646], [8.398, 1.155, 18.324], [8.398, 10.109, 22.199], [7.101, 1.364, 22.578], [10.115, 8.199, 16.5], [6.07, 8.316, 19.033], [4.291, 4.855, 22.617], [0.484, 8.363, 21.092], [5.733, 8.361, 21.098], [8.353, 8.608, 17.806], [6.007, 1.419, 18.948], [3.002, 3.9, 16.687], [8.654, 3.113, 16.749], [0.983, 8.889, 15.013], [0.731, 2.983, 17.004], [5.72, 9.978, 16.922], [3.974, 2.567, 14.784], [4.769, 8.178, 17.502], [8.104, 2.094, 15.01], [7.308, 7.428, 15.567], [3.082, 1.025, 13.942], [9.278, 0.692, 15.305], [3.545, 6.667, 17.006], [2.099, 10.15, 12.793], [4.707, 1.12, 17.672], [9.312, 6.011, 14.279], [0.765, 6.594, 16.939], [2.778, 8.812, 14.348], [7.923, 8.596, 13.183]]}, "structure_after_r2SCAN": {"cell_angstrom": [10.5, 10.5, 28.0], "elements": "O Si Si O O Si Si O O Si O O O O O O Si Si O O O O O Si O O O O O Si O O Si Si Si O O O O O Si O Si O O Si O Si O O O O O O Si Si Si O Si O Si O O O O O Si Si Si O O O O O Hf O O O O O Hf O Hf O Hf O O O O Hf O O O O O Hf O Hf Hf O Hf O O Hf Hf O O O O Hf O O Hf O O Hf Hf O Hf Hf O Hf Hf O O O Hf O O O O Hf O Hf O O Hf Hf O O O O O O O O Mg Li Mg Mg O O O Li Li O Li Mg", "tags": "10001001011011011111001100001111101001110010110010011001110010110010011122221221212122121122222112222121121211221221121211111121211221122211111111111111111111", "positions_angstrom": [[2.1, 1.937, 10.65], [0.858, 0.258, 6.764], [0.683, 7.931, 6.416], [0.767, 7.976, 8.046], [6.29, 3.833, 13.862], [5.648, 7.048, 6.67], [1.409, 3.101, 6.829], [7.273, 6.324, 13.975], [6.904, 7.275, 5.618], [5.014, 0.527, 9.918], [0.086, 1.312, 12.027], [8.52, 2.298, 8.291], [0.274, 3.855, 11.524], [6.546, 9.178, 14.389], [2.857, 6.079, 8.135], [4.138, 10.412, 11.159], [0.727, 5.415, 11.488], [5.646, 10.319, 15.042], [7.693, 7.745, 11.354], [2.044, 8.883, 10.275], [10.346, 3.455, 6.57], [1.143, 9.414, 5.882], [2.088, 2.863, 13.005], [9.514, 0.394, 11.128], [4.306, 6.373, 6.014], [8.108, 4.556, 7.07], [7.948, 8.412, 7.703], [8.141, 2.042, 5.818], [9.102, 10.031, 12.428], [7.485, 2.423, 9.584], [7.259, 5.144, 11.731], [1.364, 5.563, 10.016], [3.551, 6.475, 12.138], [8.178, 8.204, 6.082], [6.393, 5.314, 13.118], [1.36, 10.481, 8.286], [1.685, 6.778, 5.888], [3.914, 1.298, 8.943], [5.935, 9.733, 9.515], [3.448, 8.086, 12.402], [8.206, 0.493, 6.372], [6.148, 6.028, 7.818], [5.479, 2.863, 14.909], [6.993, 0.261, 7.466], [9.816, 6.196, 11.702], [2.886, 9.418, 11.582], [1.627, 2.932, 8.416], [8.802, 3.104, 6.895], [10.119, 9.85, 9.994], [5.395, 8.51, 7.4], [6.852, 3.969, 9.321], [8.497, 1.555, 10.598], [3.842, 6.295, 10.561], [9.749, 0.4, 6.886], [2.838, 5.842, 6.542], [2.868, 2.478, 9.359], [8.238, 6.31, 11.04], [4.796, 5.812, 12.949], [6.639, 9.308, 8.135], [1.596, 1.596, 6.196], [1.135, 2.526, 11.791], [2.412, 4.269, 6.256], [2.028, 5.841, 12.461], [6.102, 1.708, 10.1], [9.667, 7.594, 5.892], [8.064, 9.692, 5.377], [2.92, 5.422, 9.575], [0.899, 9.18, 9.137], [7.376, 5.182, 8.387], [8.345, 5.987, 9.423], [6.247, 1.387, 14.831], [3.564, 3.923, 9.632], [4.56, 6.714, 20.571], [4.23, 8.463, 22.382], [3.081, 10.214, 21.956], [7.038, 4.964, 22.336], [0.132, 4.661, 14.87], [9.483, 8.467, 22.379], [7.081, 10.217, 20.376], [0.569, 1.57, 18.771], [0.417, 1.464, 20.85], [0.239, 10.175, 17.037], [5.674, 4.963, 20.857], [8.439, 4.876, 18.438], [3.084, 3.214, 21.954], [1.786, 4.969, 22.332], [5.964, 4.935, 18.66], [7.087, 6.708, 20.374], [4.11, 10.236, 14.614], [7.041, 10.182, 18.299], [4.557, 3.214, 20.563], [4.556, 10.217, 20.571], [9.808, 6.718, 20.566], [1.785, 1.464, 22.322], [9.482, 4.969, 22.382], [1.794, 10.266, 18.322], [3.268, 4.992, 18.716], [8.337, 6.714, 21.959], [5.672, 1.466, 20.861], [9.48, 1.46, 22.378], [8.336, 3.215, 21.964], [3.073, 8.781, 18.143], [1.832, 3.218, 20.37], [2.081, 3.241, 18.287], [4.509, 5.142, 17.174], [7.087, 3.215, 20.378], [6.041, 6.744, 16.748], [9.808, 3.218, 20.574], [0.64, 8.365, 18.752], [9.894, 1.5, 16.9], [9.802, 10.214, 20.561], [7.041, 8.464, 22.328], [9.942, 4.915, 16.934], [1.832, 10.211, 20.369], [1.836, 6.714, 20.369], [7.226, 3.193, 18.137], [7.394, 6.685, 18.226], [4.226, 1.469, 22.382], [0.095, 10.395, 13.994], [3.084, 6.713, 21.957], [2.954, 1.421, 17.933], [1.69, 3.419, 14.966], [2.037, 6.848, 18.24], [8.709, 6.515, 16.549], [0.673, 4.936, 18.639], [9.078, 8.293, 14.657], [0.423, 4.968, 20.855], [1.268, 1.393, 14.852], [1.789, 8.466, 22.326], [5.737, 3.429, 16.453], [8.328, 1.259, 18.114], [8.335, 10.213, 21.958], [7.038, 1.468, 22.337], [10.098, 8.285, 16.388], [5.993, 8.416, 18.797], [4.228, 4.96, 22.377], [0.421, 8.468, 20.851], [5.67, 8.465, 20.858], [8.27, 8.719, 17.587], [5.929, 1.524, 18.708], [2.935, 4.018, 16.457], [8.578, 3.217, 16.532], [1.004, 8.962, 14.95], [0.663, 3.099, 16.788], [5.67, 10.084, 16.697], [3.952, 2.655, 14.573], [4.714, 8.28, 17.262], [8.086, 2.237, 14.8], [7.307, 7.57, 15.415], [3.016, 1.114, 13.799], [9.212, 0.81, 15.118], [3.494, 6.771, 16.766], [2.031, 10.189, 12.707], [4.652, 1.228, 17.411], [9.338, 6.147, 14.131], [0.735, 6.646, 16.716], [2.762, 8.878, 14.317], [7.881, 8.64, 13.026]]}, "run_times": ["melt and quench of 2 cells with the learned potential PET-MAD, 64 runs (158 atoms): 2,810 to 4,881 s each on 4 vCPUs (AMD EPYC, Intel Xeon).", "r²SCAN relaxation, 128 runs (158 atoms): 86 to 916 s each on 16 vCPUs (AMD EPYC, Intel Xeon).", "HSE06 single point, 4 runs (158 atoms): 367 to 1,049 s each on 16 vCPUs (AMD EPYC, Intel Xeon)."]}